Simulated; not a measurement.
{"material": "amorphous Ga₀.₉Si₀.₁O₁.₅₅ on monolayer MoTe₂", "family": "amorphous insulators on monolayer channels", "design": {"channel": "MoTe2", "host": "Ga", "guest": "Si", "share": 0.1, "nitrogen": 0}, "what": "one periodic stack of amorphous Ga₀.₉Si₀.₁O₁.₅₅ and monolayer MoTe₂, with two interfaces", "formula": "Ga60Mo12H8O108Si7Te24", "method": "A stack is periodic, with one perfect trigonal prismatic sheet of 12 formula units between the two faces of a film of the insulator. The film was melted and quenched alone by the learned potential PET-MAD, with every mass set to 25 u, and four hydrogens on each face, which extra anions balance (two H₂O in an oxide). Restraints kept it within 21 Å, the anions apart, and each hydrogen on an anion near its face. That potential, with D3's dispersion, laid the sheet on the film and set the stack's height. Then r²SCAN+rVV10 relaxed its atoms for up to about eight steps at Γ, and r²SCAN at one other k-point lined up the sheet and the film's middle by the potentials at their atoms. The insulator's edges are medians over 6 cells of the glass alone, which PET-MAD quenched and r²SCAN relaxed. They are from PBE0 with 1/ε∞ of exact exchange, in one snapshot of PET-MAD's zero-point and 300 K vibrations. The sheet is cut from the 2H crystal, as r²SCAN+rVV10 relaxes that. Its edges are the free sheet's in HSE06, each moved as spin–orbit coupling moves r²SCAN's. The code is our DFT code, but for the crystal, the spin–orbit shifts and the glass's ε∞, which are VASP's.", "check_against_measurements": {"summary": "This method failed its check, against 20 barriers for holes by photoemission on MoS₂ and WS₂ of one or more layers. A change of insulator was 1.31 eV off (root mean square), where 0.5 was allowed and predicting no change gives 1.28. The values were 1.0 eV off, and the worst, one each of TiO₂ and ZnO, 2.5 eV. Three changes of channel on silica were 0.95 eV off, against 0.57. Six conduction edges by internal photoemission were from 0.4 eV too low to 1.4 eV too high. These figures are from before hydrogen was tethered to the anions in the melt. The channel's gap, which the barrier for electrons subtracts, is unchecked, as are the density, the permittivity and the bonds.", "properties": {}}, "caveats": ["The barriers rest on the dipoles of the film's faces, which the potential and the assumed amount of hydrogen set, and the standard errors leave that out. The potential feels no long-range field, and nothing keeps a film unpolarised. So a stack's barriers are for the film's middle, between faces whose own can differ by 2 eV. An insulator that is grown on a sheet may meet it quite differently, and its screening of the sheet's gap isn't included.", "A stack has a gap if r²SCAN gives it over 0.3 eV at its one k-point. The others are averaged in, and the mean is unsound if they are the majority.", "By our own rule, a cell is partly crystallised if its cations' strongest Bragg peak is over half a perfect crystal's. Glassy ones have 0.15 to 0.4 of it, and some lie between.", "The hybrid's gaps of these glasses can miss those of real films by about 2 eV either way. Silica's is 9.9 eV against a measured 8.9 (Afanas'ev and Stesmans, 2000).", "The quick quench leaves defects in some films, such as molecules of water, or silicon with under four anions."], "this_stack": {"electron_barrier_ev": 0.391, "hole_barrier_ev": 3.401, "r2scan_gap_at_one_k_point_ev": 1.463}, "mean_of_all_stacks": {"electron_barrier_ev": -0.039, "hole_barrier_ev": 3.83, "percent_with_a_gap": 93.75}, "partly_crystallised": false, "strongest_bragg_peak_of_the_cations": 0.145, "closest_pair_across_without_hydrogen": {"atoms": "Te–O", "angstrom": 2.98}, "hydrogens_on_no_anion": 0, "oxygens_with_two_or_more_hydrogens": 1, "silicons_with_under_four_anions": 0, "quench_ps": 15.3, "structure_from_learned_potential": {"lattice_angstrom": [[12.271, 0.0, 0.0], [-6.135, 10.627, 0.0], [0.0, 0.0, 25.567]], "sites_fractional": [["Mo", 0.1709, 0.6682, 0.0689], ["Te", 0.838, 0.3347, 0.9979], ["Te", 0.8386, 0.3387, 0.138], ["Mo", 0.3385, 0.0019, 0.0695], ["Te", 0.0047, 0.6708, 0.9985], ["Te", 0.0038, 0.6667, 0.1397], ["Mo", 0.1703, 0.1673, 0.0711], ["Te", 0.8365, 0.8353, 0.0008], ["Te", 0.8367, 0.8341, 0.142], ["Mo", 0.3366, 0.5004, 0.0705], ["Te", 0.0014, 0.1639, 0.0018], ["Te", 0.0038, 0.171, 0.1411], ["Mo", 0.5051, 0.8349, 0.0701], ["Te", 0.172, 0.5022, 0.9996], ["Te", 0.1699, 0.5022, 0.1399], ["Mo", 0.5035, 0.3349, 0.069], ["Te", 0.1685, 0.0, 0.0008], ["Te", 0.173, 0.0014, 0.1409], ["Mo", 0.6705, 0.6678, 0.0706], ["Te", 0.3343, 0.3324, 0.9993], ["Te", 0.3377, 0.3343, 0.1408], ["Mo", 0.8359, 0.0005, 0.0723], ["Te", 0.5031, 0.6663, 0.0006], ["Te", 0.5033, 0.6676, 0.1409], ["Mo", 0.6718, 0.1699, 0.0694], ["Te", 0.3399, 0.8354, 0.9992], ["Te", 0.3368, 0.833, 0.1388], ["Mo", 0.8377, 0.5028, 0.0679], ["Te", 0.5048, 0.1684, 0.9989], ["Te", 0.5054, 0.1698, 0.1391], ["Mo", 0.0034, 0.8349, 0.0711], ["Te", 0.6694, 0.5017, 0.9986], ["Te", 0.671, 0.4998, 0.1393], ["Mo", 0.0043, 0.3359, 0.0691], ["Te", 0.6732, 0.0028, 0.0006], ["Te", 0.6689, 0.0032, 0.1414], ["O", 0.0642, 0.3791, 0.42], ["O", 0.1135, 0.8708, 0.422], ["O", 0.8381, 0.6246, 0.5005], ["O", 0.3125, 0.0582, 0.5837], ["O", 0.1729, 0.6564, 0.433], ["O", 0.7387, 0.6211, 0.3856], ["O", 0.8933, 0.4693, 0.4133], ["O", 0.8653, 0.802, 0.8116], ["O", 0.7496, 0.4929, 0.6822], ["O", 0.6119, 0.9314, 0.4752], ["Si", 0.584, 0.8464, 0.4236], ["O", 0.5587, 0.0294, 0.8766], ["O", 0.6413, 0.1495, 0.7764], ["Ga", 0.7033, 0.3672, 0.6298], ["Ga", 0.5769, 0.1597, 0.7111], ["O", 0.1566, 0.563, 0.8072], ["O", 0.4441, 0.0113, 0.695], ["O", 0.8117, 0.2278, 0.3605], ["Ga", 0.0406, 0.5108, 0.4477], ["Ga", 0.359, 0.5765, 0.6074], ["O", 0.6751, 0.6677, 0.7156], ["O", 0.1906, 0.8091, 0.7624], ["O", 0.3837, 0.0471, 0.8014], ["O", 0.9959, 0.2391, 0.5143], ["Ga", 0.4766, 0.3516, 0.6891], ["Ga", 0.4889, 0.2212, 0.4759], ["O", 0.0501, 0.1646, 0.8219], ["O", 0.5139, 0.9779, 0.5906], ["Ga", 0.6045, 0.4509, 0.4001], ["O", 0.585, 0.7214, 0.801], ["Ga", 0.1765, 0.2739, 0.643], ["O", 0.6737, 0.5217, 0.7989], ["Ga", 0.1542, 0.9272, 0.6023], ["Ga", 0.3012, 0.7099, 0.3887], ["Ga", 0.0334, 0.6802, 0.6704], ["O", 0.5505, 0.1459, 0.5221], ["O", 0.7478, 0.1097, 0.5535], ["O", 0.9838, 0.6916, 0.3401], ["O", 0.4436, 0.7341, 0.4184], ["Ga", 0.415, 0.5312, 0.3163], ["O", 0.3495, 0.7168, 0.615], ["Ga", 0.4412, 0.4527, 0.5014], ["Ga", 0.5138, 0.0218, 0.3647], ["O", 0.5814, 0.1364, 0.4181], ["O", 0.4378, 0.3089, 0.5265], ["O", 0.9462, 0.7166, 0.7214], ["O", 0.0976, 0.9458, 0.8236], ["Ga", 0.069, 0.1028, 0.4019], ["O", 0.638, 0.8545, 0.597], ["Ga", 0.4361, 0.8547, 0.8661], ["Ga", 0.3601, 0.2608, 0.3593], ["O", 0.2702, 0.3788, 0.4788], ["Ga", 0.8955, 0.2954, 0.2971], ["Ga", 0.032, 0.1866, 0.7503], ["O", 0.7372, 0.044, 0.6506], ["O", 0.5731, 0.5402, 0.4575], ["O", 0.0024, 0.6787, 0.8334], ["Ga", 0.6849, 0.7172, 0.3469], ["O", 0.5391, 0.5382, 0.8853], ["O", 0.7477, 0.7723, 0.5218], ["O", 0.8177, 0.4035, 0.7933], ["Ga", 0.9367, 0.231, 0.4468], ["O", 0.1273, 0.5851, 0.58], ["O", 0.9585, 0.0106, 0.7473], ["O", 0.0495, 0.9928, 0.3496], ["O", 0.6781, 0.7923, 0.4117], ["O", 0.578, 0.8395, 0.8912], ["Ga", 0.5234, 0.6726, 0.8723], ["Ga", 0.1549, 0.4909, 0.3087], ["O", 0.2771, 0.4529, 0.27], ["Ga", 0.7909, 0.6662, 0.6664], ["Ga", 0.8597, 0.2121, 0.6685], ["O", 0.9557, 0.3354, 0.6147], ["O", 0.1792, 0.795, 0.6322], ["O", 0.2252, 0.6721, 0.3166], ["O", 0.0482, 0.5379, 0.6761], ["O", 0.3511, 0.89, 0.3771], ["Si", 0.2922, 0.5739, 0.8039], ["Ga", 0.2529, 0.9845, 0.8494], ["O", 0.7698, 0.3683, 0.567], ["O", 0.8304, 0.0455, 0.2944], ["O", 0.9139, 0.0963, 0.407], ["O", 0.8452, 0.8149, 0.3183], ["O", 0.1238, 0.9893, 0.6603], ["O", 0.562, 0.0994, 0.3019], ["Ga", 0.9531, 0.9812, 0.8217], ["O", 0.2979, 0.2252, 0.2878], ["Ga", 0.5353, 0.4182, 0.8416], ["O", 0.725, 0.2508, 0.6717], ["Ga", 0.7098, 0.0075, 0.8644], ["Ga", 0.7385, 0.6945, 0.4576], ["O", 0.2813, 0.4394, 0.8171], ["O", 0.3931, 0.0001, 0.2277], ["O", 0.4412, 0.4471, 0.7386], ["Ga", 0.3686, 0.229, 0.5899], ["Ga", 0.6433, 0.091, 0.4861], ["Ga", 0.8768, 0.5177, 0.3477], ["Ga", 0.7212, 0.4351, 0.7505], ["O", 0.6184, 0.9485, 0.3731], ["O", 0.1981, 0.221, 0.5764], ["Ga", 0.1409, 0.2293, 0.5136], ["O", 0.9533, 0.45, 0.5091], ["O", 0.2826, 0.5272, 0.3646], ["Si", 0.08, 0.4788, 0.6261], ["O", 0.5987, 0.3052, 0.8588], ["O", 0.4847, 0.5869, 0.6461], ["Ga", 0.9583, 0.8138, 0.3746], ["O", 0.3215, 0.1087, 0.8977], ["O", 0.3782, 0.2985, 0.8174], ["Ga", 0.0456, 0.9104, 0.4791], ["Ga", 0.8127, 0.2546, 0.79], ["Ga", 0.7065, 0.8776, 0.6649], ["Ga", 0.8743, 0.2908, 0.5455], ["Ga", 0.8587, 0.7205, 0.56], ["Ga", 0.7848, 0.065, 0.3581], ["Ga", 0.2232, 0.4006, 0.4133], ["O", 0.5531, 0.6803, 0.3058], ["Si", 0.6506, 0.999, 0.5934], ["O", 0.9004, 0.8364, 0.438], ["O", 0.2024, 0.2823, 0.7373], ["O", 0.451, 0.5803, 0.5463], ["O", 0.2719, 0.8372, 0.8676], ["O", 0.841, 0.8586, 0.6559], ["O", 0.67, 0.3698, 0.4597], ["Si", 0.3179, 0.358, 0.7778], ["O", 0.5565, 0.2956, 0.735], ["Ga", 0.7169, 0.6862, 0.7846], ["Si", 0.5834, 0.8489, 0.774], ["O", 0.4591, 0.2926, 0.4179], ["O", 0.2768, 0.8297, 0.5411], ["O", 0.0139, 0.1649, 0.6669], ["O", 0.0552, 0.3106, 0.2984], ["Ga", 0.1641, 0.7078, 0.8211], ["O", 0.0293, 0.871, 0.5484], ["Ga", 0.988, 0.9934, 0.6778], ["O", 0.3276, 0.281, 0.6535], ["O", 0.3443, 0.0493, 0.4761], ["O", 0.7103, 0.9666, 0.7939], ["O", 0.7052, 0.6338, 0.6017], ["O", 0.17, 0.8942, 0.2762], ["Ga", 0.1957, 0.0476, 0.2992], ["Si", 0.2403, 0.7349, 0.5895], ["O", 0.459, 0.8606, 0.7898], ["O", 0.5332, 0.3095, 0.6286], ["O", 0.0831, 0.3344, 0.9065], ["O", 0.0767, 0.0847, 0.2571], ["O", 0.7907, 0.2361, 0.2425], ["O", 0.7038, 0.394, 0.3521], ["Ga", 0.3587, 0.9241, 0.7503], ["Ga", 0.8049, 0.4638, 0.5046], ["Ga", 0.9295, 0.9781, 0.2925], ["O", 0.3612, 0.6205, 0.7484], ["O", 0.3679, 0.662, 0.8564], ["O", 0.2003, 0.2564, 0.3783], ["O", 0.3046, 0.085, 0.3589], ["Ga", 0.9671, 0.1909, 0.8757], ["O", 0.4704, 0.4347, 0.3481], ["O", 0.8665, 0.0098, 0.8809], ["O", 0.9792, 0.471, 0.306], ["O", 0.8207, 0.1913, 0.8554], ["Ga", 0.6159, 0.6989, 0.5692], ["O", 0.9252, 0.6865, 0.6213], ["Ga", 0.1414, 0.7576, 0.3111], ["Ga", 0.5397, 0.1388, 0.8325], ["O", 0.5786, 0.8181, 0.712], ["O", 0.1958, 0.4409, 0.6302], ["Ga", 0.0124, 0.7999, 0.7822], ["Ga", 0.2816, 0.9752, 0.4143], ["Ga", 0.1742, 0.2679, 0.2758], ["O", 0.7952, 0.2324, 0.4667], ["Ga", 0.7338, 0.3005, 0.4068], ["Ga", 0.4024, 0.999, 0.545], ["O", 0.1046, 0.0882, 0.4706], ["O", 0.9126, 0.2388, 0.7388], ["Ga", 0.4941, 0.6186, 0.7147], ["H", 0.4568, 0.0393, 0.2554], ["H", 0.5952, 0.189, 0.3056], ["H", 0.7222, 0.1542, 0.2523], ["H", 0.3119, 0.9513, 0.2451], ["H", 0.325, 0.1803, 0.8798], ["H", 0.984, 0.6989, 0.8676], ["H", 0.6881, 0.352, 0.8478], ["H", 0.1547, 0.3698, 0.8831]]}, "structure_after_r2scan": {"lattice_angstrom": [[12.271, 0.0, 0.0], [-6.135, 10.627, 0.0], [0.0, 0.0, 25.567]], "sites_fractional": [["Mo", 0.2005, 0.6924, 0.0676], ["Te", 0.8652, 0.3594, 0.9968], ["Te", 0.8665, 0.3626, 0.139], ["Mo", 0.363, 0.0244, 0.0676], ["Te", 0.0306, 0.6934, 0.9986], ["Te", 0.0314, 0.6915, 0.1377], ["Mo", 0.2001, 0.1922, 0.069], ["Te", 0.8628, 0.8585, 0.9985], ["Te", 0.8634, 0.8566, 0.1415], ["Mo", 0.3592, 0.5206, 0.0688], ["Te", 0.0269, 0.1879, 0.0019], ["Te", 0.0319, 0.1951, 0.1386], ["Mo", 0.5318, 0.8617, 0.0682], ["Te", 0.1974, 0.5256, 0.997], ["Te", 0.197, 0.527, 0.1396], ["Mo", 0.5306, 0.3621, 0.0682], ["Te", 0.1948, 0.0241, 0.9981], ["Te", 0.1977, 0.0253, 0.1385], ["Mo", 0.7005, 0.6913, 0.0692], ["Te", 0.3624, 0.3572, 0.9972], ["Te", 0.364, 0.3583, 0.14], ["Mo", 0.8594, 0.0199, 0.0709], ["Te", 0.5295, 0.6892, 0.0008], ["Te", 0.5296, 0.691, 0.1381], ["Mo", 0.7026, 0.1941, 0.069], ["Te", 0.3666, 0.8594, 0.9971], ["Te", 0.3641, 0.8589, 0.1379], ["Mo", 0.862, 0.5235, 0.0677], ["Te", 0.5341, 0.1944, 0.9991], ["Te", 0.5324, 0.1938, 0.1374], ["Mo", 0.0288, 0.8605, 0.0692], ["Te", 0.6976, 0.5259, 0.9972], ["Te", 0.6979, 0.5242, 0.1395], ["Mo", 0.0316, 0.3638, 0.0682], ["Te", 0.7004, 0.0271, 0.9989], ["Te", 0.6951, 0.0252, 0.1407], ["O", 0.0583, 0.3686, 0.4212], ["O", 0.1121, 0.8645, 0.4218], ["O", 0.8284, 0.6137, 0.502], ["O", 0.3063, 0.0524, 0.5831], ["O", 0.1684, 0.646, 0.4326], ["O", 0.73, 0.6099, 0.3861], ["O", 0.887, 0.458, 0.414], ["O", 0.8598, 0.8022, 0.8122], ["O", 0.7452, 0.491, 0.682], ["O", 0.608, 0.9246, 0.4733], ["Si", 0.5813, 0.8398, 0.4215], ["O", 0.5495, 0.0278, 0.877], ["O", 0.6286, 0.1499, 0.7807], ["Ga", 0.6954, 0.3626, 0.6305], ["Ga", 0.5676, 0.1552, 0.7148], ["O", 0.1534, 0.5605, 0.8085], ["O", 0.4433, 0.0049, 0.6944], ["O", 0.8043, 0.2163, 0.3593], ["Ga", 0.0351, 0.5014, 0.448], ["Ga", 0.3526, 0.5697, 0.608], ["O", 0.6703, 0.6676, 0.7162], ["O", 0.1828, 0.8024, 0.7609], ["O", 0.3739, 0.0416, 0.7962], ["O", 0.9902, 0.2314, 0.5158], ["Ga", 0.4689, 0.3509, 0.689], ["Ga", 0.4824, 0.2133, 0.4756], ["O", 0.0445, 0.1647, 0.8235], ["O", 0.5066, 0.9679, 0.5886], ["Ga", 0.5966, 0.4419, 0.4002], ["O", 0.5804, 0.7215, 0.8026], ["Ga", 0.1704, 0.2688, 0.6437], ["O", 0.6695, 0.5219, 0.7981], ["Ga", 0.1478, 0.9207, 0.6023], ["Ga", 0.2961, 0.701, 0.3877], ["Ga", 0.0281, 0.6772, 0.6722], ["O", 0.5443, 0.138, 0.5218], ["O", 0.741, 0.1027, 0.5537], ["O", 0.9761, 0.6785, 0.3431], ["O", 0.4406, 0.7278, 0.4165], ["Ga", 0.4104, 0.5234, 0.3156], ["O", 0.3421, 0.7093, 0.6152], ["Ga", 0.4352, 0.4451, 0.502], ["Ga", 0.5112, 0.014, 0.3642], ["O", 0.577, 0.1273, 0.4179], ["O", 0.4298, 0.2997, 0.5262], ["O", 0.9404, 0.7161, 0.722], ["O", 0.0931, 0.9453, 0.8253], ["Ga", 0.0643, 0.0948, 0.4015], ["O", 0.6332, 0.8487, 0.5982], ["Ga", 0.4302, 0.8541, 0.8684], ["Ga", 0.3536, 0.2517, 0.3582], ["O", 0.2648, 0.372, 0.479], ["Ga", 0.8913, 0.2865, 0.2964], ["Ga", 0.0252, 0.1847, 0.7519], ["O", 0.7306, 0.0397, 0.651], ["O", 0.5667, 0.5315, 0.4583], ["O", 0.996, 0.6757, 0.8325], ["Ga", 0.6833, 0.7093, 0.3457], ["O", 0.5407, 0.542, 0.8853], ["O", 0.7412, 0.765, 0.5209], ["O", 0.8131, 0.4024, 0.7919], ["Ga", 0.9305, 0.2208, 0.4482], ["O", 0.119, 0.5787, 0.581], ["O", 0.9549, 0.0086, 0.7491], ["O", 0.0454, 0.9848, 0.3511], ["O", 0.6759, 0.7861, 0.4105], ["O", 0.5754, 0.8423, 0.8913], ["Ga", 0.5213, 0.6752, 0.876], ["Ga", 0.1507, 0.4819, 0.3078], ["O", 0.2725, 0.4457, 0.2699], ["Ga", 0.7874, 0.6653, 0.6676], ["Ga", 0.8484, 0.208, 0.6703], ["O", 0.9477, 0.3299, 0.6166], ["O", 0.1737, 0.7899, 0.6332], ["O", 0.2189, 0.6629, 0.3159], ["O", 0.0419, 0.534, 0.6772], ["O", 0.349, 0.882, 0.3768], ["Si", 0.2898, 0.5731, 0.8063], ["Ga", 0.2492, 0.9799, 0.8468], ["O", 0.7626, 0.3601, 0.568], ["O", 0.8377, 0.0394, 0.2946], ["O", 0.9089, 0.0878, 0.4083], ["O", 0.8433, 0.8053, 0.3177], ["O", 0.1182, 0.9843, 0.66], ["O", 0.5456, 0.0915, 0.3009], ["Ga", 0.9476, 0.9814, 0.8241], ["O", 0.3009, 0.2267, 0.2864], ["Ga", 0.5338, 0.4207, 0.8425], ["O", 0.7145, 0.2456, 0.6731], ["Ga", 0.7027, 0.0088, 0.8655], ["Ga", 0.7335, 0.6858, 0.457], ["O", 0.2802, 0.4392, 0.8194], ["O", 0.3596, 0.0428, 0.2401], ["O", 0.4354, 0.4448, 0.7399], ["Ga", 0.3616, 0.2231, 0.5906], ["Ga", 0.6373, 0.0828, 0.486], ["Ga", 0.87, 0.5063, 0.3483], ["Ga", 0.7144, 0.433, 0.7504], ["O", 0.6166, 0.9415, 0.3708], ["O", 0.1955, 0.2204, 0.5767], ["Ga", 0.136, 0.2222, 0.5135], ["O", 0.9469, 0.4417, 0.5097], ["O", 0.2769, 0.5191, 0.3646], ["Si", 0.0725, 0.4733, 0.6275], ["O", 0.5968, 0.3097, 0.859], ["O", 0.4743, 0.5772, 0.6483], ["Ga", 0.959, 0.8097, 0.3738], ["O", 0.3605, 0.1113, 0.8891], ["O", 0.3759, 0.2975, 0.819], ["Ga", 0.0426, 0.903, 0.4786], ["Ga", 0.801, 0.25, 0.7918], ["Ga", 0.7015, 0.8736, 0.6666], ["Ga", 0.8685, 0.2835, 0.5465], ["Ga", 0.853, 0.7144, 0.5602], ["Ga", 0.7854, 0.0565, 0.3572], ["Ga", 0.2182, 0.3927, 0.413], ["O", 0.5495, 0.6718, 0.3059], ["Si", 0.6444, 0.9923, 0.5939], ["O", 0.897, 0.8238, 0.4382], ["O", 0.1965, 0.2813, 0.7399], ["O", 0.4455, 0.5722, 0.5475], ["O", 0.2647, 0.8345, 0.8663], ["O", 0.8372, 0.8573, 0.6576], ["O", 0.6629, 0.36, 0.46], ["Si", 0.3135, 0.3561, 0.7799], ["O", 0.5491, 0.2947, 0.7341], ["Ga", 0.7107, 0.686, 0.7857], ["Si", 0.5775, 0.8476, 0.7752], ["O", 0.4527, 0.2822, 0.4171], ["O", 0.2679, 0.8226, 0.5417], ["O", 0.0097, 0.1611, 0.6684], ["O", 0.051, 0.3017, 0.2972], ["Ga", 0.1572, 0.7037, 0.8206], ["O", 0.0238, 0.8639, 0.5481], ["Ga", 0.9848, 0.9907, 0.6798], ["O", 0.317, 0.2682, 0.656], ["O", 0.3393, 0.0412, 0.4744], ["O", 0.7038, 0.9674, 0.7944], ["O", 0.7013, 0.6343, 0.6031], ["O", 0.1406, 0.8724, 0.2775], ["Ga", 0.218, 0.0447, 0.2877], ["Si", 0.2328, 0.7284, 0.5903], ["O", 0.4517, 0.8566, 0.7907], ["O", 0.5276, 0.3149, 0.6273], ["O", 0.0703, 0.3445, 0.9038], ["O", 0.0821, 0.0777, 0.2562], ["O", 0.7829, 0.2372, 0.243], ["O", 0.6974, 0.3837, 0.3526], ["Ga", 0.353, 0.916, 0.749], ["Ga", 0.7975, 0.4538, 0.505], ["Ga", 0.9371, 0.9706, 0.2931], ["O", 0.3564, 0.6181, 0.7501], ["O", 0.3649, 0.6616, 0.8585], ["O", 0.1957, 0.2485, 0.3785], ["O", 0.3035, 0.0772, 0.3552], ["Ga", 0.9614, 0.1927, 0.8772], ["O", 0.4635, 0.4276, 0.3494], ["O", 0.8613, 0.0109, 0.8817], ["O", 0.9752, 0.462, 0.3073], ["O", 0.8135, 0.19, 0.8566], ["Ga", 0.6109, 0.6949, 0.5685], ["O", 0.9212, 0.6837, 0.6221], ["Ga", 0.1286, 0.7419, 0.3103], ["Ga", 0.5189, 0.1364, 0.8376], ["O", 0.5724, 0.8153, 0.7131], ["O", 0.1881, 0.435, 0.6311], ["Ga", 0.0044, 0.7985, 0.7836], ["Ga", 0.2786, 0.9694, 0.4115], ["Ga", 0.17, 0.2584, 0.2738], ["O", 0.7896, 0.2241, 0.4669], ["Ga", 0.7281, 0.2906, 0.4069], ["Ga", 0.3951, 0.9916, 0.544], ["O", 0.0995, 0.0813, 0.4708], ["O", 0.9013, 0.2318, 0.74], ["Ga", 0.4885, 0.6167, 0.7163], ["H", 0.4359, 0.064, 0.2632], ["H", 0.5936, 0.1823, 0.305], ["H", 0.7158, 0.1523, 0.2496], ["H", 0.3181, 0.9525, 0.2347], ["H", 0.3488, 0.1817, 0.8793], ["H", 0.9701, 0.6826, 0.8674], ["H", 0.6854, 0.3531, 0.8473], ["H", 0.1463, 0.3773, 0.883]]}, "definitions": "The barrier for holes is the channel's valence edge less the insulator's, and that for electrons is the insulator's conduction edge less the channel's. By our own rule, the glass's valence edge passes over one filled level for every 20 anions, which in oxides usually puts it 0.2 to 0.7 eV under the highest, and with nitrogen can put it further. Its conduction edge passes over up to as many empty levels that are spread over fewer than ten atoms.", "run_times": ["r²SCAN and HSE06 on the channel in our DFT code, 2 runs (3 to 12 atoms): 17 to 235 s each on 16 vCPUs (AMD EPYC, Intel Xeon).", "melt, quench and vibrations of the glass with PET-MAD, 6 runs (125 atoms): 2,671 to 3,158 s each on 4 vCPUs (AMD EPYC).", "r²SCAN relaxation of the glass in our DFT code, 6 runs (125 atoms): 157 to 601 s each on 16 vCPUs (AMD EPYC, Intel Xeon).", "levels of the glass in our DFT code, once with HSE06 and twice with dielectric-dependent PBE0, 6 runs (125 atoms): 372 to 672 s each on 16 vCPUs (AMD EPYC).", "melt and quench of the film with PET-MAD, 16 runs (183 atoms): 2,686 to 5,617 s each on 4 vCPUs (AMD EPYC).", "relaxation of the sheet on the film with PET-MAD and D3, 16 runs (219 atoms): 542 to 863 s each on 4 vCPUs (AMD EPYC).", "r²SCAN+rVV10 relaxation of the stack in our DFT code, 16 runs (219 atoms): 113 to 386 s each on 16 vCPUs (AMD EPYC, Intel Xeon)."]}